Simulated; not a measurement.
{"formula": "SnPO4", "space_group": "C2/m", "property": "relaxed structure and formation energy", "method": {"name": "r²SCAN", "program": "dft", "known_error": "On oxides and halides in our tests, it missed measured formation enthalpies by 0.07 eV per atom and volumes by 1% on average. Its competing phases and elements may have used any of our builds. Put on one zero, their energies agreed within 0.13 meV per atom in nine of ten, but about one magnetic run in fifty ended in another state."}, "notes": ["A learned potential took the relaxation's first steps, and DFT finished it. No distortion of lower symmetry was looked for, except any that an order of spins or orbitals brings, so the crystal may be unstable against one.", "The values with spin–orbit coupling rest on a further run, with no atom moved. All the others leave it out.", "The hull is built from a list of measured and predicted phases of these elements, in the same method. Most of those were relaxed by a learned potential and then loosely by DFT, which in a few left the potential's cell as it was.", "A label such as Sn1 counts that element's sites, in the structure's order.", "The formation energy is relative to grey Sn, black P (measured enthalpies usually start from red P or else from white P, which lies higher) and O₂ molecules.", "The gap in r²SCAN is typically 20 to 30% too narrow, by our tests."], "caution": "Some of these results are doubtful; see the notes after them.", "structure": {"cell": {"a": 8.092, "b": 5.29, "c": 7.502, "beta": 91.69}, "sites": [["Sn", "2a", 0, 0, 0], ["Sn", "2c", 0, 0, 0.5], ["P", "4i", 0.362, 0, 0.2181], ["O", "4i", 0.2435, 0, 0.0554], ["O", "4i", 0.2872, 0, 0.3994], ["O", "8j", 0.0261, 0.2605, 0.7983]], "relaxed_in": "r²SCAN", "before_relaxation": {"source": "a calculated one from the Open Quantum Materials Database", "space_group": "C2/m", "cell": {"a": 7.94, "b": 5.282, "c": 7.47, "beta": 93.51}, "sites": [["Sn", "2a", 0, 0, 0], ["Sn", "2c", 0, 0, 0.5], ["P", "4i", 0.3717, 0, 0.2221], ["O", "4i", 0.2525, 0, 0.0514], ["O", "4i", 0.2982, 0, 0.4043], ["O", "8j", 0.0134, 0.2592, 0.7923]]}}, "values": {"formation_energy_eV_per_atom": -2.087, "energy_above_hull_meV_per_atom": 47, "cohesive_energy_eV_per_atom": 5.09, "band_gap_eV": 3.73, "gap_is_direct": false, "least_direct_gap_eV": 4.01, "density_g_per_cm3": 4.42, "volume_Å3_per_atom": 13.37, "magnetic_order": "none", "formation_energy_with_spin_orbit_eV_per_atom": -2.082, "band_gap_with_spin_orbit_eV": 3.71, "least_direct_gap_with_spin_orbit_eV": 3.99, "dimensions_of_bonding": 3, "is_polar": false, "nearest_neighbours_Å": {"P–O": 1.5, "Sn–O": 2.0}, "neighbours": {"Sn1": "6 O (2 at 2.00 and 4 at 2.06 Å) [SnO₆ octahedron, angles 84 to 96°]", "Sn2": "6 O (2 at 2.46 and 4 at 2.63 Å)", "P": "4 O (1 at 1.50, 1 at 1.53 and 2 at 1.56 Å)", "O1": "1 P at 1.53 Å and 1 Sn at 2.00 Å (P–O–Sn 139°)", "O2": "1 P at 1.50 Å and 1 Sn at 2.46 Å (P–O–Sn 133°)", "O3": "1 P at 1.56 Å and 2 Sn at 2.06 and 2.63 Å"}, "shortest_distances_of_other_pairs_Å": {"Sn–Sn": 3.75}, "lowest_mixture_of_other_formulas": [{"formula": "Sn5(PO4)6", "space_group": "R-3", "share_of_atoms": 0.729, "formation_energy_eV_per_atom": -2.174, "structure_is_by_analogy": true}, {"formula": "Sn3(PO4)2", "space_group": "P2_1/c", "share_of_atoms": 0.271, "formation_energy_eV_per_atom": -1.993, "structure_is_from": "the Materials Project"}], "energy_above_that_mixture_meV_per_atom": 37}, "notes_on_the_results": {"notes": ["Through its 6 O, each Sn shares edges with 2 Sn, and corners with 6 P. Through its 4 O, P shares corners with 6 Sn.", "The crystal lies 47 meV per atom above another structure of this formula, one built by analogy with a form of PbSnP₂O₈, in space group P2_1/c. That structure has a formation energy of −2.134 eV per atom and 13.4 Å³ per atom, and is listed with 48 atoms in its primitive cell. On its own mesh of k-points, that structure's gap is 4.0 eV in r²SCAN.", "The relaxed crystal is itself among the listed phases, one from OQMD.", "No moments survive from a start with parallel spins.", "The band gap is indirect, from a point near k = (0, 0.49, 0.5) to the zone-boundary point k = (0, 0, 0.5). The least direct gap lies at the zone-boundary point k = (0, 0, 0.5). Here k is in the reciprocal axes of the conventional cell."]}, "run_times": {"relaxation_and_ground_state": ["The learned potential PET-MAD, first guess at the structure, which DFT may not use (12 atoms): 16 s on 4 vCPUs (AMD EPYC).", "r²SCAN single point, 3 runs (12 atoms): from 8 s (48 k-points) to 14 s (256 k-points) on 4 vCPUs (AMD EPYC), summing to 34 s.", "r²SCAN relaxation (12 atoms, 63 k-points, 8 steps): 14 s on 4 vCPUs (AMD EPYC).", "r²SCAN single point with band energies (12 atoms, 63 k-points, bands at 125 k-points): 11 s on 16 vCPUs (AMD EPYC).", "r²SCAN single point with band energies (12 atoms, 63 k-points, bands at 25 k-points): 9 s on 4 vCPUs (AMD EPYC).", "r²SCAN+SOC single point with band energies (12 atoms, 48 k-points, bands at 13 k-points): 5 s on 16 vCPUs (AMD EPYC).", "Together these used 9.1 vCPU-minutes."]}}